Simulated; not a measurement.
{"formula": "C12H8CdN8", "space_group": "C2/c", "property": "band gap under pressure", "method": {"name": "r²SCAN+rVV10, from cells of slightly less and more volume with the shape and atoms relaxed, at 0 K", "program": "dft", "known_error": "In our tests of r²SCAN on nine mostly stiff crystals without moments, the gap's dE/d ln V was on average 1.0 eV from the measured one and its dE/dP 7 meV per GPa, though a soft crystal's error per GPa can be many times that."}, "notes": ["Its molecules, chains or layers are only weakly bound to one another, so the modulus, and any slope per GPa, is rough.", "The remaining notes are on the crystal's structure and ground state.", "r²SCAN makes azides too stable beside N₂. So an azide can seem stable though the real one would release energy by giving off N₂.", "The gap in r²SCAN+rVV10 is typically 20 to 30% too narrow, by our tests."], "caution": "Some of these results are doubtful; see the notes after them.", "structure": {"cell": {"a": 20.276, "b": 9.549, "c": 6.566, "beta": 108.26}, "sites": [["Cd", "4e", 0, 0.0979, 0.25], ["C", "8f", 0.0352, 0.3191, 0.7892], ["C", "8f", 0.0373, 0.4236, 0.2954], ["C", "8f", 0.0733, 0.5528, 0.3357], ["C", "8f", 0.1389, 0.2987, 0.428], ["C", "8f", 0.146, 0.5484, 0.4238], ["C", "8f", 0.1788, 0.4208, 0.4714], ["N", "8f", 0.0736, 0.0052, 0.068], ["N", "8f", 0.0704, 0.2996, 0.3403], ["N", "8f", 0.1289, 0.9489, 0.571], ["N", "8f", 0.1819, 0.0951, 0.0704], ["H", "8f", 0.064, 0.2217, 0.8172], ["H", "8f", 0.1631, 0.1966, 0.467], ["H", "8f", 0.1753, 0.3545, -0.044], ["H", "8f", 0.2345, 0.415, 0.5449]], "relaxed_in": "r²SCAN+rVV10", "starting_structure": "a measured one from the Crystallography Open Database"}, "values": {"gap_slope_with_pressure_meV_per_GPa": 52.1, "gap_slope_with_log_volume_eV": -0.86, "least_direct_gap_slope_with_log_volume_eV": -0.97, "hydrostatic_bulk_modulus_GPa": 16.5}, "ground_state": {"method": "r²SCAN+rVV10", "program": "dft", "energy_above_hull_meV_per_atom": 262, "band_gap_eV": 2.48, "magnetic_order": "none"}, "notes_on_the_results": {"notes": ["With 2% less and more volume (steps of 0.02 in ln V), and the shape and atoms relaxed, the pressure changes by +0.36 and −0.30 GPa, which is a bulk modulus of 16.5 GPa. Each 1% of volume changes a by 0.42%, b by 0.19% and c by 0.41%, and the angles too.", "The r²SCAN+rVV10 gap changes by +17 meV when squeezed and by −17 meV when stretched, so dE/d ln V is −0.86 eV and dE/dP is 52.1 meV per GPa.", "The least direct gap changes by +20 meV when squeezed and by −19 meV when stretched, so its dE/d ln V is −0.97 eV and its dE/dP is 59.1 meV per GPa.", "A slope of under 1 eV in the volume is within the method's error, so even its sign is unsure.", "The remaining notes are on the crystal's structure and ground state.", "The crystal's relaxation moved far from the starting structure.", "Its volume ends 8% smaller and its cell's b ends 7% shorter than in the measured structure from which it began. The calculation leaves out thermal and zero-point expansion."]}, "run_times": {"this_property": ["r²SCAN+rVV10 relaxation in a fixed cell, 9 runs (58 atoms, 64 k-points): from 35 s (1 step) to 2.2 min (10 steps) on 16 vCPUs (Intel Xeon), summing to 12 min.", "r²SCAN+rVV10 single point with band energies, 3 runs (58 atoms, 16 k-points): from 11 s to 42 s (both of those: bands at 42 k-points) on 16 vCPUs, summing to 74 s.", "Together these used 3.5 vCPU-hours."]}}